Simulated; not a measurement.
{"formula": "SrCo6O11", "space_group": "P6_3/mmc", "property": "band gap and magnetic moments under pressure", "method": {"name": "r²SCAN+U (U = 2.3 eV on Co), from cells of slightly less and more volume with the shape and atoms relaxed, at 0 K", "program": "dft", "known_error": "In our tests of r²SCAN on nine mostly stiff crystals without moments, the gap's dE/d ln V was on average 1.0 eV from the measured one and its dE/dP 7 meV per GPa, though a soft crystal's error per GPa can be many times that, and those tests say nothing of a magnet's slopes."}, "notes": ["The remaining notes are on the crystal's structure and ground state.", "In our tests on oxides, the gap in r²SCAN with a U missed measured ones by 0.5 eV on average, and was about as often too wide as too narrow.", "r²SCAN+U can choose the wrong magnetic order, or give one to a crystal that really has none."], "values": {"gap_slope_with_pressure_meV_per_GPa": -21.1, "gap_slope_with_log_volume_eV": 4.08, "least_direct_gap_slope_with_log_volume_eV": 4.54, "log_moment_slope_with_log_volume": 1.53, "hydrostatic_bulk_modulus_GPa": 194}, "structure": {"cell": {"a": 5.594, "c": 12.728}, "sites": [["Sr", "2c", "1/3", "2/3", 0.25], ["Co", "2d", "1/3", "2/3", 0.75], ["Co", "4e", 0, 0, 0.1498], ["Co", "6g", 0.5, 0, 0], ["O", "4f", "1/3", "2/3", 0.5781], ["O", "6h", 0.8574, 0.7148, 0.25], ["O", "12k", 0.176, 0.352, 0.0781]], "relaxed_in": "r²SCAN+U (U = 2.3 eV on Co)", "starting_structure": "a calculated one from the Materials Project"}, "ground_state": {"method": "r²SCAN+U", "program": "dft", "energy_above_hull_meV_per_atom": 40, "band_gap_eV": 0.87, "magnetic_order": "antiferromagnetic", "kind_of_order_is_decided_in_this_method": false}, "notes_on_the_results": {"notes": ["With 2% less and more volume (steps of 0.02 in ln V), and the shape and atoms relaxed, in the same magnetic order, the pressure changes by +4.09 and −3.66 GPa, which is a bulk modulus of 194 GPa. Each 1% of volume changes a by 0.27% and c by 0.46%.", "The r²SCAN+U gap changes by −84 meV when squeezed and by +79 meV when stretched, so dE/d ln V is 4.08 eV and dE/dP is −21.1 meV per GPa.", "The least direct gap changes by −93 meV when squeezed and by +89 meV when stretched, so its dE/d ln V is 4.54 eV and its dE/dP is −23.4 meV per GPa.", "The integral of the spin density's size, which is 0.41 μB per atom, changes by −2.87% when squeezed and by +3.27% when stretched, so d ln m/d ln V is 1.53.", "The remaining notes are on the crystal's structure and ground state.", "Another structure of this formula, one from the Materials Project in space group P6_3/mmc, which starts out like the crystal and relaxes to a lower minimum, lies 15 meV per atom below the crystal."]}, "run_times": {"this_property": ["r²SCAN+U relaxation in a fixed cell, 6 runs (72 atoms, 60 k-points, spin-polarised): from 2.1 min (1 step) to 7.1 min (5 steps) on 16 vCPUs (AMD EPYC), summing to 29 min.", "r²SCAN+U single point with band energies, 3 runs (72 atoms, 60 k-points, spin-polarised): from 3.5 min (bands at 34 k-points) to 5.3 min (bands at 72 k-points) on 16 vCPUs (AMD EPYC), summing to 13 min.", "Together these used 11 vCPU-hours."]}}